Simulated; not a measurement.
{"material": "amorphous SiO₂/largely crystalline HfO₂ with an oxide layer of 75% Ce and 25% Nb", "family": "dipole layers between amorphous silica and largely crystalline hafnia", "design": {"dopant": "Nb", "codopant": "Ce", "share": 75}, "added_cations_1e14_per_cm2": {"Ce": 5.44, "Nb": 1.81}, "method": "Learned potentials made this structure. NEP89 quenched the two films, and PET-MAD relaxed them, and then, with every mass set to 25 u, melted the middle of the stack at 5000 K, held it at 3200 K for 4.5 ps, cooled it to 1400 K in 9 ps and then to 100 K, and relaxed it. r²SCAN at 500 eV (PAW, Γ point, dipole correction) then relaxed it for up to 12 steps, towards 0.12 eV/Å. Atoms tagged 0 stayed where the potentials put them, and those tagged 2 moved as one body. The undoped stacks' and crystalline oxides' values were calculated beforehand in the DFT code, with the same PAW files. A threshold shift is the vacuum step of a blank, which is the same stack with a layer of HfO₂, less this stack's.", "check_against_measurements": "This method missed its check: for six elements, differences between mean shifts were 0.32 V off, where 0.25 was allowed and predicting no change gives 0.44. That supports a large change's direction, and not its size. The other quantities are unchecked. No measured shift was compared for Ce. No measured shift was compared for Nb.", "limits": "There is no silicon channel, gate metal or fixed charge, and the layer was put at the interface by hand. The potentials have no explicit long-range electrostatics. PET-MAD's energies favour large dipoles more than r²SCAN's do, so it probably exaggerates differences between layers. The slab's free faces can set its gap. The melt's height is fixed by an assumed volume for each oxide, which the added thickness mostly repeats.", "note": "This is one small glass. Its step scatters from glass to glass by 0.6 to 1.2 V, depending on the layer, so only the mean of many is a prediction. A state's shares are as the DFT code divides it among the atoms, and another division would give other shares.", "zero_of_the_shifts": "The blank only adds HfO₂ to HfO₂, which should shift nothing, yet its vacuum step lies 0.26 ± 0.05 V from that of the stack with no layer, for an unknown cause. So the zero of these shifts is unsure by about that much, and those from the blank were mostly more negative than the measured ones.", "threshold_shift_of_all_cells_V": {"mean": -0.548, "standard_error": 0.058, "cells": 121, "mean_from_the_stack_with_no_layer": -0.285}, "r2SCAN": {"vacuum_step_hafnia_less_silica_eV": -1.251, "slab_gap_eV": 1.481, "highest_filled_state_shares": {"O": 0.94, "Si": 0.0, "Hf": 0.05, "Ce": 0.01, "Nb": 0.0}, "lowest_empty_state_shares": {"O": 0.04, "Si": 0.0, "Hf": 0.0, "Ce": 0.96, "Nb": 0.0}, "threshold_shift_V": -0.526, "largest_force_left_eV_per_angstrom": 0.118, "dopants": {"Ce": {"effective_coordination_number": 5.1, "oxygen_bond_angstrom": 2.237, "share_of_its_oxygens_on_Si": 0.31, "share_of_its_oxygens_on_Hf": 0.54}, "Nb": {"effective_coordination_number": 4.71, "oxygen_bond_angstrom": 1.93, "share_of_its_oxygens_on_Si": 0.4, "share_of_its_oxygens_on_Hf": 0.3}}, "Si_O_Si_bridges": 40, "oxygens_on_one_Si": 16, "O_O_bonds": 0}, "structure_from_the_learned_potentials": {"cell_angstrom": [10.5, 10.5, 30.0], "elements": "O O Si O Si Si Si O O O O Si O O O O O O O Si O Si O Si O Si Si O O Si O Si O O O O O Si O O Si O Si Si O O Si O O O O Si Si O O O Si O Si O O O O O O O O Si O Si Si O O O O O Hf O O Hf Hf Hf O O Hf O O O O O Hf O O Hf Hf Hf Hf O O O O O Hf O Hf O O O Hf O O O O O O O Hf Hf Hf Hf Hf O Hf Hf O O O O O O Hf O O Hf O O O Hf O O Hf O O O O Ce Ce O O Nb O O O Ce Ce O O O O O Ce O O Nb O O Ce O O", "tags": "1010111001001001011010101001001001000011101110100000010011100111011000101121211111112112222112121211112112212112222211111121211111112111122111111111111111111111111111111", "positions_angstrom": [[3.438, 1.298, 10.014], [4.858, 1.587, 7.663], [4.966, 6.823, 9.558], [4.294, 5.002, 6.741], [0.146, 3.251, 11.67], [3.617, 1.505, 15.267], [2.95, 1.942, 11.432], [9.667, 4.363, 6.146], [8.791, 8.791, 8.289], [1.652, 2.883, 11.241], [9.619, 6.216, 7.809], [8.195, 3.984, 6.766], [4.353, 5.91, 10.745], [8.882, 0.385, 5.194], [7.023, 5.058, 6.41], [9.677, 2.998, 10.403], [2.601, 3.229, 5.93], [2.586, 4.964, 16.133], [7.198, 2.355, 10.336], [2.325, 1.642, 6.03], [10.474, 4.84, 11.869], [7.65, 1.052, 6.04], [0.761, 9.901, 14.927], [9.894, 7.629, 8.545], [1.48, 5.179, 13.871], [5.708, 5.776, 6.998], [1.197, 8.036, 6.27], [6.242, 6.082, 12.802], [0.794, 8.129, 7.867], [0.125, 5.529, 6.715], [5.762, 7.962, 10.414], [8.999, 10.402, 8.295], [2.305, 1.253, 7.634], [2.9, 2.841, 14.598], [0.942, 1.291, 5.288], [7.701, 0.554, 7.592], [5.988, 5.991, 8.586], [3.509, 1.893, 8.54], [6.715, 10.344, 10.573], [5.845, 9.11, 12.7], [2.776, 4.48, 14.564], [0.524, 9.231, 5.417], [6.692, 8.935, 11.326], [1.868, 6.362, 16.746], [10.224, 7.122, 12.878], [8.339, 3.732, 8.363], [9.776, 8.091, 11.645], [3.242, 3.494, 8.55], [4.696, 9.592, 7.106], [5.389, 7.23, 6.336], [7.774, 2.646, 5.987], [4.857, 0.524, 6.405], [4.173, 8.086, 7.014], [7.567, 4.827, 10.651], [3.883, 7.493, 8.508], [3.593, 0.827, 5.421], [8.247, 3.576, 9.935], [2.504, 8.27, 13.045], [10.479, 5.569, 13.303], [1.544, 5.079, 7.375], [6.196, 0.616, 5.507], [10.166, 2.511, 13.026], [4.216, 2.753, 11.988], [2.373, 6.038, 18.278], [0.556, 6.672, 5.649], [9.06, 0.449, 9.833], [10.12, 7.511, 10.157], [10.387, 0.167, 5.774], [2.803, 8.039, 6.153], [2.924, 4.26, 7.145], [7.866, 0.944, 10.887], [10.269, 0.291, 7.385], [5.038, 2.666, 21.524], [8.52, 0.863, 21.994], [6.117, 4.464, 22.982], [2.21, 3.042, 18.431], [1.842, 6.21, 23.959], [2.639, 6.198, 22.132], [7.476, 3.68, 15.622], [1.826, 6.187, 20.227], [6.677, 5.996, 18.34], [3.941, 4.376, 18.231], [8.264, 6.131, 19.787], [8.467, 7.876, 21.971], [9.527, 0.961, 23.736], [7.753, 2.641, 20.408], [2.63, 9.659, 22.129], [6.115, 0.963, 22.989], [8.313, 2.711, 24.083], [3.171, 7.962, 23.92], [7.005, 6.216, 22.364], [2.438, 0.714, 12.353], [5.226, 1.667, 15.451], [1.842, 9.707, 23.962], [4.073, 7.988, 22.072], [7.005, 2.712, 22.364], [1.636, 2.898, 20.313], [8.311, 6.206, 24.079], [5.095, 6.254, 21.595], [7.134, 3.467, 13.206], [10.262, 4.155, 18.002], [10.27, 2.258, 19.765], [9.529, 4.462, 23.724], [7.796, 6.23, 16.537], [6.622, 2.309, 16.982], [3.167, 0.959, 23.91], [0.09, 2.703, 23.02], [5.244, 5.426, 16.878], [7.005, 9.713, 22.367], [8.481, 4.543, 21.954], [0.48, 4.666, 20.552], [8.31, 9.707, 24.09], [0.089, 6.209, 23.023], [0.089, 9.707, 23.032], [6.114, 7.963, 22.991], [0.802, 4.456, 24.796], [4.177, 4.462, 22.096], [3.967, 0.965, 22.029], [5.675, 9.678, 18.898], [9.055, 4.136, 19.796], [9.222, 4.74, 16.42], [5.214, 9.617, 16.839], [9.527, 7.962, 23.732], [9.078, 8.167, 19.993], [3.169, 4.463, 23.908], [8.083, 8.921, 15.243], [2.43, 0.972, 20.448], [2.999, 7.921, 20.316], [0.257, 6.441, 16.487], [8.74, 8.441, 18.071], [3.066, 9.622, 16.79], [5.064, 9.774, 21.253], [0.802, 0.962, 24.806], [8.681, 0.859, 19.705], [0.48, 7.621, 19.996], [5.301, 7.606, 14.748], [3.12, 4.463, 20.268], [1.841, 2.708, 23.957], [0.801, 7.956, 24.804], [6.057, 7.795, 18.892], [1.796, 9.575, 19.867], [6.912, 0.81, 18.378], [7.49, 9.671, 20.308], [2.632, 2.785, 22.145], [9.877, 2.868, 15.649], [6.344, 5.597, 14.985], [9.829, 8.879, 16.442], [9.463, 0.776, 17.722], [2.677, 1.18, 16.574], [1.566, 9.809, 13.255], [4.937, 2.772, 17.766], [1.279, 9.647, 17.872], [8.124, 1.06, 12.476], [0.547, 2.037, 17.307], [4.444, 7.273, 12.826], [8.181, 8.39, 11.639], [0.141, 9.434, 12.028], [2.549, 7.74, 16.25], [5.44, 4.934, 19.398], [7.729, 1.169, 15.215], [5.772, 4.185, 11.676], [4.121, 5.103, 13.908], [10.165, 9.964, 20.136], [8.472, 2.455, 14.062], [3.513, 10.441, 14.674], [7.765, 3.987, 18.074], [6.239, 9.795, 14.896], [3.651, 9.842, 18.751], [9.331, 5.113, 14.33]]}, "structure_after_r2SCAN": {"cell_angstrom": [10.5, 10.5, 30.0], "elements": "O O Si O Si Si Si O O O O Si O O O O O O O Si O Si O Si O Si Si O O Si O Si O O O O O Si O O Si O Si Si O O Si O O O O Si Si O O O Si O Si O O O O O O O O Si O Si Si O O O O O Hf O O Hf Hf Hf O O Hf O O O O O Hf O O Hf Hf Hf Hf O O O O O Hf O Hf O O O Hf O O O O O O O Hf Hf Hf Hf Hf O Hf Hf O O O O O O Hf O O Hf O O O Hf O O Hf O O O O Ce Ce O O Nb O O O Ce Ce O O O O O Ce O O Nb O O Ce O O", "tags": "1010111001001001011010101001001001000011101110100000010011100111011000101121211111112112222112121211112112212112222211111121211111112111122111111111111111111111111111111", "positions_angstrom": [[3.468, 1.276, 10.002], [4.858, 1.587, 7.663], [4.962, 6.814, 9.548], [4.294, 5.002, 6.741], [0.207, 3.238, 11.617], [3.644, 1.378, 15.18], [3.001, 1.917, 11.426], [9.667, 4.363, 6.146], [8.791, 8.791, 8.289], [1.736, 2.906, 11.245], [9.619, 6.216, 7.809], [8.195, 3.984, 6.766], [4.344, 5.895, 10.724], [8.882, 0.385, 5.194], [7.023, 5.058, 6.41], [9.768, 2.966, 10.331], [2.601, 3.229, 5.93], [2.569, 4.81, 16.056], [7.266, 2.338, 10.339], [2.325, 1.642, 6.03], [10.508, 4.826, 11.797], [7.65, 1.052, 6.04], [0.784, 9.857, 14.896], [9.894, 7.629, 8.545], [1.53, 5.122, 13.779], [5.708, 5.776, 6.998], [1.197, 8.036, 6.27], [6.234, 6.021, 12.76], [0.794, 8.129, 7.867], [0.125, 5.529, 6.715], [5.789, 7.928, 10.393], [8.999, 10.402, 8.295], [2.305, 1.253, 7.634], [2.905, 2.724, 14.531], [0.942, 1.291, 5.288], [7.701, 0.554, 7.592], [5.988, 5.991, 8.586], [3.509, 1.893, 8.54], [6.727, 10.32, 10.562], [5.816, 9.07, 12.663], [2.796, 4.37, 14.483], [0.524, 9.231, 5.417], [6.698, 8.907, 11.313], [1.9, 6.223, 16.681], [10.236, 7.087, 12.862], [8.339, 3.732, 8.363], [9.788, 8.079, 11.643], [3.242, 3.494, 8.55], [4.696, 9.592, 7.106], [5.389, 7.23, 6.336], [7.774, 2.646, 5.987], [4.857, 0.524, 6.405], [4.173, 8.086, 7.014], [7.66, 4.807, 10.652], [3.883, 7.493, 8.508], [3.593, 0.827, 5.421], [8.323, 3.552, 9.928], [2.491, 8.197, 12.97], [10.517, 5.528, 13.242], [1.544, 5.079, 7.375], [6.196, 0.616, 5.507], [10.184, 2.496, 12.954], [4.292, 2.677, 11.989], [2.403, 5.868, 18.202], [0.556, 6.672, 5.649], [9.085, 0.427, 9.836], [10.124, 7.508, 10.155], [10.387, 0.167, 5.774], [2.803, 8.039, 6.153], [2.924, 4.26, 7.145], [7.889, 0.906, 10.877], [10.269, 0.291, 7.385], [5.087, 2.46, 21.416], [8.572, 0.65, 21.881], [6.162, 4.256, 22.874], [2.235, 2.853, 18.349], [1.887, 6.002, 23.851], [2.692, 5.988, 22.036], [7.503, 3.584, 15.516], [1.848, 5.985, 20.151], [6.678, 5.82, 18.294], [3.96, 4.193, 18.155], [8.231, 5.933, 19.76], [8.505, 7.696, 21.872], [9.572, 0.754, 23.629], [7.807, 2.43, 20.31], [2.685, 9.46, 22.025], [6.16, 0.755, 22.881], [8.358, 2.503, 23.975], [3.216, 7.754, 23.812], [7.05, 6.008, 22.256], [2.438, 0.683, 12.309], [5.254, 1.535, 15.335], [1.887, 9.499, 23.854], [4.12, 7.779, 21.973], [7.05, 2.505, 22.256], [1.661, 2.694, 20.228], [8.356, 5.998, 23.971], [5.143, 6.049, 21.496], [7.164, 3.391, 13.113], [10.299, 4.013, 17.904], [10.303, 2.063, 19.61], [9.574, 4.254, 23.616], [7.81, 6.082, 16.518], [6.671, 2.205, 16.912], [3.212, 0.752, 23.802], [0.135, 2.496, 22.912], [5.239, 5.289, 16.82], [7.05, 9.506, 22.259], [8.524, 4.325, 21.853], [0.494, 4.453, 20.476], [8.355, 9.5, 23.982], [0.134, 6.001, 22.915], [0.134, 9.5, 22.924], [6.159, 7.756, 22.883], [0.847, 4.249, 24.688], [4.223, 4.258, 21.994], [4.012, 0.763, 21.93], [5.713, 9.515, 18.812], [9.083, 3.944, 19.721], [9.26, 4.643, 16.338], [5.245, 9.494, 16.752], [9.572, 7.754, 23.624], [9.111, 7.966, 19.902], [3.214, 4.256, 23.8], [8.115, 8.83, 15.202], [2.429, 0.768, 20.343], [3.03, 7.706, 20.223], [0.293, 6.334, 16.439], [8.742, 8.242, 17.994], [3.122, 9.468, 16.711], [5.112, 9.57, 21.14], [0.847, 0.754, 24.698], [8.736, 0.654, 19.584], [0.495, 7.399, 19.896], [5.338, 7.526, 14.705], [3.138, 4.259, 20.174], [1.886, 2.501, 23.849], [0.846, 7.748, 24.696], [6.06, 7.631, 18.785], [1.842, 9.365, 19.784], [6.973, 0.652, 18.253], [7.526, 9.485, 20.193], [2.686, 2.57, 22.043], [9.892, 2.763, 15.561], [6.35, 5.544, 14.954], [9.872, 8.817, 16.419], [9.559, 0.52, 17.589], [2.723, 1.03, 16.497], [1.618, 9.764, 13.232], [4.948, 2.6, 17.641], [1.333, 9.439, 17.78], [8.149, 0.994, 12.467], [0.591, 1.918, 17.182], [4.435, 7.196, 12.794], [8.188, 8.377, 11.661], [0.162, 9.413, 12.035], [2.618, 7.576, 16.163], [5.457, 4.717, 19.324], [7.763, 1.075, 15.169], [5.831, 4.144, 11.608], [4.154, 5.01, 13.874], [10.209, 9.759, 20.022], [8.489, 2.387, 14.001], [3.518, 10.319, 14.567], [7.792, 3.795, 17.985], [6.299, 9.742, 14.825], [3.685, 9.657, 18.673], [9.384, 5.046, 14.276]]}, "run_times": ["melt and quench of 2 cells with the learned potential PET-MAD, 64 runs (169 atoms): 2,095 to 5,695 s each on 4 vCPUs (AMD EPYC, Intel Xeon).", "r²SCAN relaxation, 127 runs (169 atoms): 546 to 6,864 s each on 16 vCPUs (AMD EPYC, Intel Xeon).", "HSE06 single point, 4 runs (169 atoms): 672 to 1,962 s each on 16 vCPUs (AMD EPYC, Intel Xeon).", "r²SCAN relaxation, with no result as it passed its time limit: 21,604 s on 16 vCPUs (Intel Xeon)."]}